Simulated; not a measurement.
{"step": "MoH2Cp2* → MoHCp2* + H*", "covered_by": "NH*, 18 in the cell, or 10.8 a nm²", "abbreviations": {"Cp": "cyclopentadienyl, C5H5"}, "face": "Mo(321)", "about": "Part of a network of reactions for the thermal atomic layer deposition of Mo on itself. The slab was cut from the crystal at rev-vdW-DF2's lattice (a = 3.149 Å), and is 8.2 Å thick, with its lowest 45% of atoms held. It has narrow (110) terraces, between close-packed steps. In rev-vdW-DF2's tests of this slab with Cl, CO and an adatom, a finer k-mesh than the energies' moved an energy of adsorption by up to 0.02 eV (0.9%), a wider cell (where the site was the same) by 0.010 eV (0.5%), and more held layers by 0.007 eV (0.4%), where the percentages are of those energies' mean size.", "method": "Plane-wave PAW DFT in our DFT code. rev-vdW-DF2 made the structures and vibrations, from starts that learned potentials proposed, and r²SCAN+rVV10, optB88-vdW and RPBE are single points on those structures. optB88-vdW is close kin to rev-vdW-DF2, so their agreement shows little. RPBE has no dispersion, so it binds large fragments too weakly, to the slab and to each other. A star marks what is adsorbed. Energies are electronic, with no zero-point energy unless they say so. PET-MAD ran with D3 dispersion. The slab is Mo99, with its lowest 45 atoms held, in a cell of 1.67 nm² by 25 Å, with a dipole correction. Its k-mesh is 2×2 shifted for structures and 2×2 shifted for energies, which are extrapolated from a Gaussian smearing of 0.2 eV. Each energy had a search for lower electronic states. rev-vdW-DF2's also tested for a magnet, and the other methods have spin only where it found one. In a bond or a structure the slab's atoms are marked (s) and the layer's (l), and z is from the slab's highest atom under the layer alone. Atoms count as bonded within 1.22 times the sum of their covalent radii plus 0.1 Å, and hollows of different stacking aren't told apart. Wavenumbers are with the slab held still, so by the reduced mass the stretch of a bond to one of its atoms is too low, by up to about half where that atom is much the lighter. The layer is held still too, so the stretch of a heavy atom's bond to one of its light atoms can be several times too low. The layer's copies are spectators, and whatever the equation names is added to them. Every structure has that same count, which stay whole on the slab but are arranged anew, and its energy is taken against the layer alone, as its own search arranged it, which needn't be the lowest way. What is added can squeeze the spectators into the rest of a small cell, which can cost more than on a wide face at this coverage. Only a metal atom that is added, bare or in a complex, may bond to spectators, and not if one of its ligands is their like. Any other bond to one counts as another species, and so as another step. Whether such a layer would form, or last at a process's temperature, isn't tested here. Each reactant and product is at its lowest found, in a cell of its own with the whole layer. But MoH2Cp2* was sought by landing the free molecule, so a lower form may lie behind a barrier. A path may pass through such a form, and the values still count from the given one.", "the_layer_alone_in_rev-vdW-DF2": {"copies_by_their_bonds": {"N to 3 Mo": 18}}, "search": "The learned potential PET-MAD began 18 scans and 40 guesses with the bonds half made, tried tops in 96 further arrangements of the spectators, and refined the lowest. DFT tried 1 of its lowest paths, and a lower one may exist. Moves between sites, of the spectators too, are taken to be faster than the step.", "known_errors": ["Against 15 barriers of small molecules on Ru, Rh, Ir and NiAl, derived from measurements (three are those of functionals that match molecular beams, one of them RPBE), the mean absolute error was 0.41 eV (46% of the mean size) in rev-vdW-DF2, 0.50 (55%) in r²SCAN+rVV10, 0.35 (39%) in optB88-vdW and 0.16 (18%) in RPBE. On average rev-vdW-DF2 put the 7 from the gas 0.56 eV (77%) too low, the 5 splittings on the surface 0.29 eV (31%) too low and the 3 recombinations 0.28 eV (22%) too high. In rev-vdW-DF2, 29 differences between them of over 0.2 eV (0.87 on average) were 58% off, and 86% had the right sign. So rev-vdW-DF2 missed our pass mark (0.2 eV and 25%, with differences under 50% off and 85% right in sign). RPBE met it. Trends between faces are barely tested. No measured case had a halogen, a precursor or a large ligand, or was on Mo or a silicide.", "In all 26 whole reactions that were checked against tabulated enthalpies (of metal halides, carbonyls and RuO₄), all four methods put the way from the gaseous precursor to the film too far uphill, by a mean 1.6 to 1.9 eV a molecule (47% to 57% of the mean size). Their spread doesn't show this error, and how it's shared among the steps is unknown.", "That check is of clean faces. Among spectators only two values were checked, water's binding among O on Ru and CO's barrier to burning among O on Rh (with 0.44 of a layer, against the measured 0.5), and the mean absolute error was 0.18 eV (20% of the mean size) in rev-vdW-DF2, 0.33 (37%) in r²SCAN+rVV10, 0.18 (21%) in optB88-vdW and 0.27 (30%) in RPBE. These are too few for a pass.", "A lower arrangement may exist. A fragment that is no step's reactant has seldom had such a start.", "Of 161 random states and tops on covered faces, a search twice as long from another seed found one lower by over 0.1 eV for 29 (18%), by 1.12 eV at most, and only a higher one for 25. It found one for 1 of the 2 that had none.", "In 14 random cases with no spin in the narrower cells, VASP's r²SCAN+rVV10 gave the saddles' heights over their two ends within 0.008 eV of this program's on average (1.0% of their mean size), and 0.04 eV at worst."], "outcome": "On the lowest proposed path DFT found no saddle, and its start relaxed straight to the products. The top is no stationary point: DFT relaxed it with its reacting coordinates held where PET-MAD's path was highest, and with springs on any other bond within the adsorbate that was about to part.", "top_above_the_reactants_eV": {"covered": {"r²SCAN+rVV10": -0.27, "optB88-vdW": 0.63, "RPBE": 2.49}, "clean": {"rev-vdW-DF2": 0.08, "r²SCAN+rVV10": 0.06, "RPBE": 0.1}}, "top_above_the_free_molecule_eV": {"covered": {"r²SCAN+rVV10": -0.87, "optB88-vdW": -0.01, "RPBE": 2.68, "signs": "differ, but only by RPBE's"}, "clean": {"rev-vdW-DF2": -4.48, "r²SCAN+rVV10": -5.0, "optB88-vdW": -4.15, "RPBE": -2.1}}, "entrance": "PET-MAD pressed the molecule through the layer onto the slab and lifted it off in several ways, and DFT relaxed only the highest point of the lowest one or two, with the height of its centre held and springs that keep its bonds from stretching far, which can raise it. A point whose layer then moved by over 0.8 Å is passed over, so the easiest way in may be lower. It lay 2.8 Å from the slab, and at -0.55 eV against the free molecule in rev-vdW-DF2. So no clear barrier over the gas was seen, but the potential may hide one further in.", "rates": {"about": "By transition-state theory, at kT/h over the highest in free energy of the top and the two sides, with no tunnelling, diffusion or count of equivalent paths. Where two fragments meet, a constant is per site, and is to be multiplied by both coverages. The adsorbate's atoms vibrate harmonically on a rigid slab, with imaginary modes and those under 50 cm⁻¹ raised to that, which understates the entropy of what is loosely bound. They leave out the layer's own vibrations and the entropy of its arrangements. The products apart have no energy here, so no rise to them is counted.", "°C": [200, 300, 400], "forward": {"rev-vdW-DF2_zero_point_change_to_the_top_eV": -0.2, "rev-vdW-DF2_prefactor_over_the_top_at_300_°C_per_s": "8.0e+10", "log10_rate_constant_per_s": {"rev-vdW-DF2": [11.3, 11.3, 11.3], "r²SCAN+rVV10": [13.0, 13.1, 13.1], "optB88-vdW": [6.3, 7.1, 7.7], "RPBE": [-13.5, -9.2, -6.2], "range": [26.5, 22.3, 19.3], "range_without_RPBE": [6.7, 6.0, 5.4]}}, "from_the_gas": {"about": "Of an ideal gas that is trapped at every collision, and then either leaves or takes this step, on 15 sites a nm². It assumes a free way to where the path begins, which may be a ready hole in the layer, so the real chance may be orders of magnitude lower.", "collisions_per_site_and_s_at_10_Pa": [5300.0, 4900.0, 4500.0], "log10_chance_per_collision_if_the_way_in_is_free": {"rev-vdW-DF2": [-0.9, -1.6, -2.1], "r²SCAN+rVV10": [0.0, 0.0, -0.1], "optB88-vdW": [-4.3, -4.5, -4.6], "RPBE": [-33.0, -28.1, -24.7], "range": [33.0, 28.1, 24.6], "range_without_RPBE": [4.3, 4.5, 4.5]}}}, "in_rev-vdW-DF2": {"apart": {"MoH2Cp2*": "it lies clear of the slab"}, "along_the_path": {"top": {"eV_against_the_top_on_the_structures_mesh": 0.0, "parting_Mo1–H23_Å": 2.93, "bonded": "Mo to 6 Mo; C to 1 Mo (×3); C to 3 Mo; C to 2 Mo (×2); H to 1 Mo (×2); H to 2 Mo"}, "after": {"eV_against_the_top_on_the_structures_mesh": -0.41, "parting_Mo1–H23_Å": 2.46, "bonded": "Mo to 6 Mo; C to 1 Mo (×3); C to 3 Mo; C to 2 Mo (×2); H to 1 Mo (×2); H to 3 Mo"}}, "at_the_top": {"bonds_to_the_slab_Å": {"Mo1–Mo(s)": [2.61, 2.84, 2.98, 3.07, 3.35, 3.37], "C2–Mo(s)": [2.14], "C4–Mo(s)": [2.4, 2.51, 2.64], "C6–Mo(s)": [2.18], "C8–Mo(s)": [2.24, 2.58], "C10–Mo(s)": [2.34, 2.46], "C20–Mo(s)": [2.4], "H21–Mo(s)": [2.06], "H22–Mo(s)": [1.93], "H23–Mo(s)": [1.77, 1.87]}, "own_bonds_Å": {"C2–C4": 1.49, "Mo1–C6": 2.44, "C4–C6": 1.5, "Mo1–H7": 2.17, "C6–C8": 1.48, "C2–C10": 1.46, "C8–C10": 1.5, "Mo1–C12": 2.42, "Mo1–C14": 2.47, "C12–C14": 1.41, "Mo1–C16": 2.41, "C14–C16": 1.43, "Mo1–C18": 2.36, "C16–C18": 1.42, "Mo1–C20": 2.33, "C12–C20": 1.44, "C18–C20": 1.44, "Mo1–H22": 1.83}, "bader_charge_e": -1.79, "bader_charges_e": {"Mo1": 0.7, "C2": -0.23, "C4": -0.27, "C6": -0.38, "C8": -0.23, "C10": -0.26, "C12": -0.12, "C14": -0.11, "C16": -0.13, "C18": -0.12, "C20": -0.25}, "work_function_eV": {"the_layer_alone": 2.89, "with_it": 3.08}, "wavenumbers_cm-1": "404i 72 84 115 137 145 171 184 193 220 241 283 288 292 311 426 473 548 558 566 593 668 697 709 738 765 784 796 804 806 821 854 871 884 896 921 954 968 976 1022 1025 1037 1039 1072 1077 1105 1143 1163 1203 1214 1215 1244 1286 1320 1326 1350 1390 1415 1645 2572 2788 3041 3052 3058 3111 3126 3148 3152 3165", "to_the_nearest_spectators_Å": ["H5–H(l) 1.90", "H13–H(l) 1.91", "H23–N(l) 2.15"], "structure_Å": "Mo1 0.00 0.00 1.06; C2 0.38 4.76 2.02; H3 0.87 5.34 2.81; C4 1.03 3.60 1.35; H5 2.05 3.41 1.67; C6 0.12 2.40 1.46; H7 0.51 1.73 2.27; C8 -1.22 3.00 1.66; H9 -1.99 2.39 2.12; C10 -1.05 4.45 2.01; H11 -1.73 4.96 2.70; C12 -1.80 -0.89 2.42; H13 -2.83 -0.95 2.07; C14 -1.22 0.12 3.21; H15 -1.70 1.03 3.56; C16 0.15 -0.24 3.45; H17 0.86 0.34 4.04; C18 0.39 -1.50 2.84; H19 1.31 -2.07 2.90; C20 -0.81 -1.89 2.17; H21 -1.11 -2.95 1.89; H22 1.82 0.10 1.14; H23 -1.95 -1.89 -0.03; Mo(s) 1.83 0.97 -1.57; Mo(s) -0.48 -0.42 -1.71; Mo(s) -0.26 2.52 -0.68; Mo(s) -2.44 1.20 -0.93; Mo(s) -0.40 -2.74 -0.04; Mo(s) 1.90 -1.43 -0.03; Mo(s) 0.01 5.47 0.03; Mo(s) 2.10 3.94 -0.77; Mo(s) -2.31 4.13 0.07; Mo(s) -2.72 -1.79 -1.74; H(l) 3.03 1.99 0.88; H(l) -3.71 0.68 1.58; N(l) -4.08 -2.13 -0.20"}}, "notes": ["MoH2Cp2* is bound differently on the clean face (Mo to 6 Mo; C to 1 Mo (×3); C to 3 Mo (×2); C to 2 Mo; H to 1 Mo (×2)), so the two faces' values are of unlike states.", "Where a top lies below the reactants or the products, the barrier is only the rise to the higher of those.", "In RPBE the reactant lies above the free molecule at this structure, so barriers and rates from that state mean little there."], "doubts": ["Some of these results are doubtful; see the notes after them."], "notes_on_the_results": {"doubts": ["MoH2Cp2* has a pose 0.19 eV lower in rev-vdW-DF2 that counts as broken, though its Mo–H distance is only 2.47 Å, so its energy depends on where a bond is taken to end.", "In rev-vdW-DF2 1 of 2 starts of MoH2Cp2* didn't stay as they were. The lowest of those became MoHCp2* + H*, 0.19 eV below the given state, which may be short-lived.", "MoH2Cp2* on the clean face has a ring that lies on the slab, and holds its Mo by only one carbon, so it's well on the way to splitting.", "On PET-MAD 18 of 112 starts of MoH2Cp2* on the clean face broke up, so it may split as it lands. Its state is only the lowest that stayed whole."]}, "run_times": ["a search for a fragment's layers with the learned potential PET-MAD (171 atoms): 4,834 s on 16 vCPUs (Intel Xeon).", "anneals by molecular dynamics, and relaxations with a learned potential, and not DFT (135 atoms): 93 s on one shared H100.", "relaxations with a learned potential, and not DFT (135 atoms): 2 s on one shared H100.", "rev-vdW-DF2 relaxation of a slab in our DFT code, 4 runs (135 atoms): 174 to 371 s each on 16 vCPUs (AMD EPYC, Intel Xeon).", "rev-vdW-DF2 single point on a slab in our DFT code, with a search for lower electronic states, 3 runs (135 to 158 atoms): 53 to 597 s each on 16 vCPUs (AMD EPYC).", "a search for a fragment's poses with the learned potential PET-MAD (122 atoms): 1,407 s on 16 vCPUs (AMD EPYC).", "a search for a step's saddles with the learned potential PET-MAD, 2 runs (122 to 158 atoms): 1,307 to 2,893 s each on 16 vCPUs (Intel Xeon).", "a search for a fragment's poses among spectators with the learned potential PET-MAD (158 atoms): 1,322 s on 16 vCPUs (AMD EPYC).", "rev-vdW-DF2 search for a saddle and its ends in our DFT code, with the learned potential PET-MAD choosing the steps (158 atoms): 1,814 s on 16 vCPUs (AMD EPYC).", "r²SCAN+rVV10 single point on a slab in our DFT code, with a search for lower electronic states, 2 runs (135 to 158 atoms): 379 to 883 s each on 16 vCPUs (Intel Xeon).", "optB88-vdW single point on a slab in our DFT code, with a search for lower electronic states, 2 runs (135 to 158 atoms): 67 to 90 s each on 16 vCPUs (AMD EPYC).", "RPBE single point on a slab in our DFT code, with a search for lower electronic states, 2 runs (135 to 158 atoms): 180 to 188 s each on 16 vCPUs (Intel Xeon).", "rev-vdW-DF2 force constants of an adsorbate by finite differences in our DFT code, 4 runs (158 atoms): 1,184 to 1,973 s each on 16 vCPUs (AMD EPYC, Intel Xeon)."]}